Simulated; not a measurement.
{"formula": "BiMgO(AsO4)", "space_group": "P-1", "property": "band gap under pressure", "method": {"name": "r²SCAN, from cells of slightly less and more volume with the shape and atoms relaxed, at 0 K", "program": "dft", "known_error": "In our tests of r²SCAN on nine mostly stiff crystals without moments, the gap's dE/d ln V was on average 1.0 eV from the measured one and its dE/dP 7 meV per GPa, though a soft crystal's error per GPa can be many times that."}, "notes": ["The slopes leave out spin–orbit coupling, which can change them.", "The remaining notes are on the crystal's structure and ground state.", "With spin–orbit coupling a gap in r²SCAN is usually too narrow, so it needn't be nearer the real one than the gap without."], "caution": "Some of these results are doubtful; see the notes after them.", "structure": {"cell": {"a": 5.29, "b": 6.764, "c": 6.868, "alpha": 110.81, "beta": 107.95, "gamma": 95.86}, "sites": [["Bi", "2i", 0.0921, 0.2609, 0.0321], ["Mg", "2i", 0.331, 0.8656, 0.7295], ["As", "2i", 0.3425, 0.3161, 0.6127], ["O", "2i", 0.0814, 0.2751, 0.3742], ["O", "2i", 0.234, 0.1549, 0.7258], ["O", "2i", 0.2688, 0.9998, 0.0477], ["O", "2i", 0.3721, 0.7394, 0.4277], ["O", "2i", 0.4181, 0.5832, 0.7921]], "relaxed_in": "r²SCAN", "starting_structure": "a guess, made by putting other elements into another crystal's structure, and relaxing or resizing it with learned potentials"}, "values": {"gap_slope_with_pressure_meV_per_GPa": -2.3, "gap_slope_with_log_volume_eV": 0.15, "least_direct_gap_slope_with_log_volume_eV": -0.24, "hydrostatic_bulk_modulus_GPa": 67.1}, "ground_state": {"method": "r²SCAN", "program": "dft", "energy_above_hull_meV_per_atom": 0, "band_gap_eV": 4.07, "band_gap_with_spin_orbit_eV": 3.78, "magnetic_order": "none"}, "notes_on_the_results": {"notes": ["With 2% less and more volume (steps of 0.02 in ln V), and the shape and atoms relaxed, the pressure changes by +1.41 and −1.27 GPa, which is a bulk modulus of 67.1 GPa. Each 1% of volume changes a by 0.34%, b by 0.30% and c by 0.36%, and the angles too.", "The r²SCAN gap changes by −3 meV when squeezed and by +3 meV when stretched, so dE/d ln V is 0.15 eV and dE/dP is −2.3 meV per GPa.", "The least direct gap changes by +4 meV when squeezed and by −6 meV when stretched, so its dE/d ln V is −0.24 eV and its dE/dP is 3.6 meV per GPa.", "A slope of under 1 eV in the volume is within the method's error, so even its sign is unsure.", "The remaining notes are on the crystal's structure and ground state.", "Without spin–orbit coupling, a wide gap in r²SCAN of an oxide of Bi is typically within about 10% of the measured edge of absorption."]}, "run_times": {"this_property": ["r²SCAN relaxation in a fixed cell, 9 runs (16 atoms, 200 k-points): from 20 s (3 steps) to 48 s (7 steps) on 16 vCPUs (AMD EPYC), summing to 5.2 min.", "r²SCAN single point with band energies, 3 runs (16 atoms, 48 k-points, bands at 80 k-points): 8 to 9 s each on 16 vCPUs (AMD EPYC), summing to 26 s.", "Together these used 89 vCPU-minutes."]}}